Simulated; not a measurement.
{"formula": "CaYCuTeSe2", "space_group": "Cmcm", "property": "relaxed structure and formation energy", "method": {"name": "r²SCAN+rVV10", "program": "dft", "known_error": "On compounds with a large volume per atom in our tests, it missed measured formation enthalpies by 0.06 eV per atom and volumes by 1.7% on average. Its competing phases and elements may have used any of our builds. Put on one zero, their energies agreed within 0.13 meV per atom in nine of ten, but about one magnetic run in fifty ended in another state."}, "notes": ["A learned potential took the relaxation's first steps, and DFT finished it. No distortion of lower symmetry was looked for, except any that an order of spins or orbitals brings, so the crystal may be unstable against one.", "The values with spin–orbit coupling rest on a further run, with no atom moved. All the others leave it out.", "The hull is built from a list of measured and predicted phases of these elements, in the same method. Most of those were relaxed by a learned potential and then loosely by DFT, which in a few left the potential's cell as it was.", "In our tests the cohesive energies of 22 transition metals missed by 0.4 eV per atom on average, and a compound carries its elements' errors in proportion.", "Our list of phases has no other structure of this formula, so none was compared.", "r²SCAN+rVV10 puts Cu's and Ag's filled d levels too high, so such a compound's gap is typically 0.6 to 1.1 eV too narrow, and can close."], "caution": "Some of these results are doubtful; see the notes after them.", "structure": {"cell": {"a": 4.034, "b": 13.549, "c": 11.07}, "sites": [["Ca", "4c", 0, 0.2187, 0.25], ["Y", "4a", 0, 0, 0], ["Cu", "4c", 0, 0.5242, 0.25], ["Te", "4c", 0, 0.9013, 0.25], ["Se", "8f", 0, 0.3648, 0.5766]], "relaxed_in": "r²SCAN+rVV10", "before_relaxation": {"source": "a calculated one from the Open Quantum Materials Database", "space_group": "Cmcm", "cell": {"a": 4.058, "b": 13.732, "c": 11.117}, "sites": [["Ca", "4c", 0, 0.2168, 0.25], ["Y", "4a", 0, 0, 0], ["Cu", "4c", 0, 0.5229, 0.25], ["Te", "4c", 0, 0.8995, 0.25], ["Se", "8f", 0, 0.3654, 0.5765]]}}, "values": {"formation_energy_eV_per_atom": -1.601, "energy_above_hull_meV_per_atom": 41, "cohesive_energy_eV_per_atom": 4.7, "band_gap_eV": 0.99, "gap_is_direct": true, "least_direct_gap_eV": 0.99, "density_g_per_cm3": 5.25, "volume_Å3_per_atom": 25.21, "magnetic_order": "none", "formation_energy_with_spin_orbit_eV_per_atom": -1.597, "band_gap_with_spin_orbit_eV": 0.92, "least_direct_gap_with_spin_orbit_eV": 0.92, "dimensions_of_bonding": 3, "is_polar": false, "nearest_neighbours_Å": {"Cu–Se": 2.44, "Cu–Te": 2.62, "Y–Se": 2.85, "Ca–Se": 3.01}, "neighbours": {"Ca": "4 Se at 3.01 Å and 2 Te at 3.19 Å [CaSe₄Te₂ trigonal prism]", "Y": "4 Se at 2.85 Å and 2 Te at 3.07 Å [YSe₄Te₂ octahedron]", "Cu": "2 Se at 2.44 Å and 2 Te at 2.62 Å [CuSe₂Te₂ tetrahedron, angles 101 to 113°]", "Te": "2 Cu at 2.62 Å (101° apart), 2 Y at 3.07 Å and 2 Ca at 3.19 Å", "Se": "1 Cu at 2.44 Å, 2 Y at 2.85 Å and 2 Ca at 3.01 Å"}, "shortest_distances_of_other_pairs_Å": {"Ca–Cu": 3.32, "Y–Cu": 3.44}, "lowest_mixture_of_other_formulas": [{"formula": "CaY2Se4", "space_group": "Pnma", "share_of_atoms": 0.583, "formation_energy_eV_per_atom": -2.236, "structure_is_by_analogy": true}, {"formula": "Cu7Te4", "space_group": "P-3m1", "share_of_atoms": 0.229, "formation_energy_eV_per_atom": -0.071, "structure_is_from": "OQMD"}, {"formula": "CaTe", "space_group": "Fm-3m", "share_of_atoms": 0.167, "formation_energy_eV_per_atom": -1.927, "structure_is_from": "the Materials Project"}, {"formula": "Cu", "share_of_atoms": 0.021}], "energy_above_that_mixture_meV_per_atom": 41}, "notes_on_the_results": {"notes": ["In a separate calculation of its elastic constants at 0 K, a strain lowered the structure's energy, so it came out mechanically unstable. These values are for it undistorted.", "Through its 2 Te and 4 Se, Ca shares faces with 2 Ca, edges with 2 Y and 3 Cu, and corners with 8 Y and 2 Cu. Through its 2 Te and 4 Se, Y shares edges with 2 Ca, 2 Y and 4 Cu, and corners with 8 Ca and 2 Y (Y–Te–Y 128°). Through its 2 Te and 2 Se, Cu shares edges with 3 Ca and 4 Y, and corners with 2 Ca and 2 Cu (Cu–Te–Cu 101°).", "The formation energy is relative to fcc Ca, hcp Y (ferromagnetic in r²SCAN+rVV10, unlike the real metal; the moments lower that metal by about 40 meV per Y atom), fcc Cu, trigonal Te and trigonal Se.", "No moments survive from a start with parallel spins.", "The band gap is direct, at the zone-boundary point k = (0, 1, 0). Here k is in the reciprocal axes of the conventional cell."]}, "run_times": {"relaxation_and_ground_state": ["The learned potential PET-MAD, first guess at the structure, which DFT may not use (12 atoms): 16 s on 4 vCPUs (AMD EPYC).", "r²SCAN+rVV10 single point, 3 runs (12 atoms): from 12 s (48 k-points) to 26 s (144 k-points) on 4 vCPUs (AMD EPYC), summing to 60 s.", "r²SCAN+rVV10 single point (12 atoms, 192 k-points): 12 s on 16 vCPUs (AMD EPYC).", "r²SCAN+rVV10 relaxation, 2 runs (12 atoms): 12 s (80 k-points, 3 steps) and 13 s (40 k-points, 6 steps) on 16 vCPUs (AMD EPYC).", "r²SCAN+rVV10 single point with band energies (12 atoms, 96 k-points, bands at 99 k-points): 17 s on 16 vCPUs (AMD EPYC).", "r²SCAN+rVV10 single point with band energies (12 atoms, 96 k-points, bands at 4 k-points): 18 s on 4 vCPUs (AMD EPYC).", "r²SCAN+rVV10+SOC single point with band energies (12 atoms, 48 k-points, bands at 9 k-points): 26 s on 16 vCPUs (AMD EPYC).", "Together these used 28 vCPU-minutes."]}}